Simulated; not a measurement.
{"formula": "NbC", "space_group": "Fm-3m", "property": "the optical frequencies, with the atoms that move in each", "method": {"name": "lattice dynamics at Γ, starting from the crystal as relaxed in BLYP", "program": "our DFT code", "run_in": "BLYP", "as_run": ["Our DFT code calculated the vibrations at Γ by perturbation theory in BLYP, for the relaxed crystal."], "in_general": "The harmonic frequencies at the zone centre of the primitive cell are calculated in the ground state's own method and magnetic order, for a metal or an insulator. They leave out the longitudinal shift, anharmonicity and the rest of the zone, so they can't show that a crystal is stable. Against 15 or more crystals' measurements, r²SCAN's and HSE06's highest frequency was typically 2 or 3% off, more if soft. Our DFT code gives the force constants, or VASP the forces on displaced atoms, from which our own scripts take them. The scripts impose the crystal's symmetry and the acoustic sum rule, and find the modes."}, "notes": ["Our DFT code calculated the vibrations at Γ by perturbation theory in BLYP, for the relaxed crystal."], "values": {"lowest_optical_vibration_at_Γ_in_cm⁻¹": 473, "highest_vibration_at_Γ_without_the_longitudinal_shift_in_cm⁻¹": 473}, "structure": {"cell": {"a": 4.539}, "sites": [["Nb", "4a", 0, 0, 0], ["C", "4b", 0.5, 0.5, 0.5]], "relaxed_in": "BLYP", "starting_structure": "a measured one from the Crystallography Open Database"}, "notes_on_the_results": {"notes": ["Optical vibrations at Γ in cm⁻¹: 473 (×3). Its kinetic energy is 89% C and 11% Nb.", "Each element's frequency in cm⁻¹, if one of its atoms moved in every primitive cell, all in step, with the other atoms held, as a root mean square over sites and directions: Nb 160 and C 445. That leaves out the forces between an atom and its own copies, the nearest 3.2 Å away, so an atom that moved alone could be far faster. The root mean square of all the frequencies at Γ, with the three acoustic ones as zero, is 335 cm⁻¹."]}, "run_times": {"this_calculation": ["Our DFT code, BLYP DFPT Γ-point phonons with their ground state (2 atoms, 20×20×20 k-mesh): 37 s on 4 vCPUs (Intel Xeon)."]}}